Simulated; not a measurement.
{"formula": "Sr3CaMnTi3O12", "space_group": "Pma2", "property": "magnetic ground state among collinear orders", "method": {"name": "r²SCAN+U (U = 1.7 eV on Mn and 1.4 eV on Ti)", "program": "dft", "known_error": "On oxides and halides with a U in our tests, it told rightly whether a magnet has a net moment or is an antiferromagnet in 158 of 184, missed measured ordered moments by 0.3 μB on average, and gave an order to 10 of 11 that really have none. Its competing phases and elements may have used any of our builds. Put on one zero, their energies agreed within 0.13 meV per atom in nine of ten, but about one magnetic run in fifty ended in another state."}, "notes": ["The moments are spins alone, and a site's is that within a sphere whose radius is about 0.4 of its atom's shortest bond.", "In our tests on oxides, the gap in r²SCAN with a U missed measured ones by 0.5 eV on average, and was about as often too wide as too narrow."], "caution": "Some of these results are doubtful; see the notes after them.", "values": {"magnetic_order": "antiferromagnetic", "kind_of_order_is_decided_in_this_method": true, "net_moment_μB_per_formula_unit": 0.0, "site_moments_μB": {"Mn": [2.56, -2.56]}, "list_of_orders": [{"order": "the ground state's order (spins opposed in all of the Mn–Mn pairs at 3.85 Å, all at 7.70 Å and all at 7.78 Å)", "energy_meV_per_magnetic_atom": -12.2}, {"order": "spins opposed in all of the Mn–Mn pairs at 3.85 Å, none at 7.70 Å and all at 7.78 Å", "energy_meV_per_magnetic_atom": -11.6}, {"order": "spins opposed in all of the Mn–Mn pairs at 3.85 Å, all at 7.70 Å and none at 7.78 Å", "energy_meV_per_magnetic_atom": -11.2}, {"order": "spins opposed in all of the Mn–Mn pairs at 3.85 Å, none at 7.70 Å and none at 7.78 Å", "energy_meV_per_magnetic_atom": -10.4}, {"order": "parallel spins", "energy_meV_per_magnetic_atom": 0}]}, "structure": {"cell": {"a": 7.704, "b": 7.701, "c": 7.779}, "sites": [["Sr", "2c", 0.25, 0.2474, 0], ["Sr", "2c", 0.25, 0.2468, 0.492], ["Sr", "2c", 0.25, 0.7526, 0.4932], ["Ca", "2c", 0.25, 0.7546, 0.0024], ["Mn", "2a", 0, 0, 0.2454], ["Ti", "2a", 0, 0, 0.7498], ["Ti", "2b", 0, 0.5, 0.2451], ["Ti", "2b", 0, 0.5, 0.7489], ["O", "2a", 0, 0, 0.4916], ["O", "2a", 0, 0, 1.0009], ["O", "2b", 0, 0.5, 0.4952], ["O", "2b", 0, 0.5, 0.9968], ["O", "2c", 0.25, 0.5252, 0.24], ["O", "2c", 0.25, 0.4629, 0.7443], ["O", "2c", 0.25, 0.9695, 0.2389], ["O", "2c", 0.25, 1.0354, 0.7453], ["O", "4d", 0.0389, 0.751, 0.7541], ["O", "4d", -0.023, 0.7549, 0.2457]], "relaxed_in": "r²SCAN+U (U = 1.7 eV on Mn and 1.4 eV on Ti)", "starting_structure": "a calculated one from the Materials Project"}, "ground_state": {"method": "r²SCAN+U", "program": "dft", "energy_above_hull_meV_per_atom": 18}, "notes_on_the_results": {"notes": ["By their coarse meshes of k-points, the list's energies can be several meV off.", "Spins are opposed in all of the Mn–Mn pairs at 3.85 Å. The pairs that O bridges at over 140° are Mn–O–Mn at 3.85 Å (166°), all opposed.", "This is the lowest state found from 13 collinear starts. The list's distances and energies, per Mn, are from rougher runs with fewer k-points, on the structure relaxed from parallel spins. With the two compared states relaxed and with the full k-points, this state lies 14.4 meV per Mn below parallel spins. The list leaves out further states, from −6.3 up."]}}